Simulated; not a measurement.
{"formula": "MgBeSn2As4", "space_group": "I-4", "property": "point defect", "of": {"defect": "Li on Mg's site"}, "method": {"name": "HSE06 supercell at one k-point, with the atoms held where r²SCAN+rVV10 left them after a search in PBEsol, and corrected for its size", "program": "VASP 6.6.1, with our DFT code for the band gap and the permittivities, our DFT code for the step to the valence-band top, and pydefect 0.10.1 for the correction", "known_error": "Only two deep acceptors' levels were checked, which were 0.06 and 0.13 eV deeper than measured; it binds localised holes less deeply than our study in r²SCAN, by up to 2 eV in the widest gaps. Any check of this hybrid's levels against measurement, here or in the notes, used r²SCAN's step from the supercell's highest filled level to the valence-band top. None was repeated with the hybrid's own step, which is used here. That step is calculated in our DFT code, and is taken to be the same in VASP."}, "notes": ["Charges from +1 to −1 were calculated, in a supercell of 48 atoms whose images lie 10.9 Å apart. There, at one mean-value k-point, away from Γ, VASP relaxed seven defect structures with PBEsol, and then, with r²SCAN+rVV10, the best at each charge that the defect held. A relaxation stops, often at its first step in the second functional, once it is predicted to gain under 4 meV more in the first or 8 meV in the second, and that gain is counted. One that runs out of steps may have up to 50 meV left. The size correction (after Kumagai and Oba) uses a static permittivity of 13.0 to 13.3 by axis.", "Only the nearest neighbours are listed, so longer bonds may be left out.", "A shallow level's depth isn't the hybrid's own, since the model takes its mass and permittivity from the study in r²SCAN.", "The remaining notes are on the crystal's structure and ground state.", "With spin–orbit coupling a gap in r²SCAN+rVV10 is usually too narrow, so it needn't be nearer the real one than the gap without."], "caution": "The crystal's structure or ground state is in some doubt; see the notes after the results.", "structure": {"cell": {"a": 5.787, "c": 11.729}, "sites": [["Mg", "2a", 0, 0, 0], ["Be", "2c", 0, 0.5, 0.25], ["Sn", "2b", 0, 0, 0.5], ["Sn", "2d", 0, 0.5, 0.75], ["As", "8g", 0.2217, 0.273, 0.1341]], "relaxed_in": "r²SCAN+rVV10", "starting_structure": "a calculated one from the Open Quantum Materials Database"}, "values": {"host_band_gap_eV": 1.27, "stable_charges": [0, -1], "further_charges_may_be_stable": true, "transition_levels": [{"charges": "0/-1", "above_valence_band_eV": 0.04, "below_conduction_band_eV": 1.23, "kind": "shallow acceptor"}]}, "ground_state": {"method": "r²SCAN+rVV10", "program": "our DFT code", "energy_above_hull_meV_per_atom": 23, "magnetic_order": "none"}, "notes_on_the_results": {"notes": ["VASP then ran HSE06 on three of the defect's structures and on the perfect cell, with the atoms held. Those are the states that were stable in r²SCAN or might become so, and the hybrid hasn't tested any other charge. The valence-band top is the perfect cell's highest level, moved by HSE06's own step from its k-point to the true top, and the gap of 1.3 eV is HSE06's by our DFT code. These values leave out spin–orbit coupling, which narrows the ground state's gap by 0.10 eV. The step from the perfect cell's highest filled level to the valence-band top is 0.43 eV, by two HSE06 runs in our DFT code on r²SCAN+rVV10's structures: the perfect supercell at its one k-point, and the crystal's own cell on a k-mesh. Having only one k-point shifts that level, usually downwards through the exact exchange, and counting the step from it cancels that error.", "As the Fermi level rises through the gap, the defect's charge goes from 0 to −1. (0/−1) is shallow: no deeper state of its hole was found, and a hydrogen-like model with a calculated band mass of 0.46 free-electron masses binds it by roughly 0.037 eV. No positive state was found to be stable in the gap (but no starting structure put a second hole into the first one's distortion).", "Counting from the valence-band top, the study from r²SCAN+rVV10's energies, in the same gap, has (0/−1) at 0.07 eV. That study's energy at a charge of 0 isn't plain r²SCAN's, whose self-interaction tends to spread a carrier. The trapped hole's energy is taken from its orbital, as calculated in the same structure without that carrier.", "At a charge of −1, it has 4 As at 2.46 Å, where Mg had 4 As at 2.57 Å.", "The remaining notes are on the crystal's structure and ground state.", "At its size, the gap in r²SCAN+rVV10 is typically 20 to 40% too narrow, by our tests, and can be under half the real one."]}, "run_times": {"this_property": ["Our DFT code, r²SCAN single point, 2 runs (8 atoms): 7 s (200 k-points) and 8 s (4×4×4 k-mesh) on 4 vCPUs.", "Our DFT code, r²SCAN single point with band energies, 2 runs (8 atoms, 128 k-points): 10 s (bands at 8 k-points) and 16 s (bands at 97 k-points) on 4 vCPUs.", "Our DFT code, HSE06 single point with band energies (8 atoms, 75 k-points, bands at 2 k-points): 49 s on 16 vCPUs (AMD EPYC).", "Our DFT code, r²SCAN single point with band energies (8 atoms, 5×5×5 k-mesh, bands at 4 k-points): 8 s on 4 vCPUs (Intel Xeon 6975P-C).", "Our DFT code, r²SCAN DFPT Γ-point phonons, permittivity and Born charges with their ground state (8 atoms, 128 k-points, 9×9×9 k-mesh for the density and further k-points of its own for the field's response): 9.2 min on 4 vCPUs (Intel Xeon Platinum 8259CL).", "pydefect, finite-size charge corrections, 10 runs: 2 to 3 s each on 4 vCPUs (AMD EPYC), summing to 26 s.", "Our DFT code, HSE06 single point of the perfect supercell for the step to the valence-band top (48 atoms, 1 k-point): 10 s on 16 vCPUs (Intel Xeon).", "Our DFT code, HSE06 single point with band edges for the step to the valence-band top (8 atoms, 125 k-points): 23 s on 16 vCPUs (Intel Xeon).", "Its runs, timed or not, include those on the perfect crystal, and the semilocal search for the defect's structures."]}}